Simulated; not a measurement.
{"formula": "NaBePO4", "space_group": "I-4", "property": "spin–orbit splittings at the band edges", "method": {"name": "r²SCAN with spin–orbit coupling", "program": "dft", "known_error": "In our tests on 11 semiconductors with no atom heavier than tellurium, r²SCAN's split-off energies were typically 5% under the measured ones (in Carrier and Wei, arXiv:cond-mat/0403409), while its gaps are usually too narrow, and its spin splittings have had only one test against measurement (Sakano et al., arXiv:1205.3005)."}, "notes": ["The bands, and so the gap, were made self-consistent with spin–orbit coupling, with no atom moved.", "Coordinates of k are in the reciprocal axes of the conventional cell.", "The remaining notes are on the crystal's structure and ground state.", "The gap in r²SCAN is typically 20 to 30% too narrow, by our tests."], "caution": "The crystal's structure or ground state is in some doubt; see the notes after the results.", "structure": {"cell": {"a": 4.774, "c": 7.016}, "sites": [["Na", "2a", 0, 0, 0], ["Be", "2b", 0, 0, 0.5], ["P", "2c", 0, 0.5, 0.25], ["O", "8g", 0.1181, 0.2605, 0.3721]], "relaxed_in": "r²SCAN", "starting_structure": "a calculated one from the Alexandria database"}, "values": {"r²SCAN_gap_without_the_coupling_eV": 6.62, "r²SCAN_gap_with_the_coupling_eV": 6.62, "valence_top_at": "near k = (0.44, 0.31, 0.01)", "conduction_bottom_at": "Γ", "valence_spin_splitting_meV": 7, "conduction_spin_splitting_meV": 0, "conduction_spin_splitting_coefficient_α_eV_Å": "under 0.05"}, "ground_state": {"method": "r²SCAN", "program": "dft", "energy_above_hull_meV_per_atom": 43, "magnetic_order": "none"}, "notes_on_the_results": {"notes": ["Without the coupling, neither edge is a threefold level that lies clear of the other bands, so no split-off energy is given.", "Spins at the valence edge: the band's two branches lie 6.7 meV apart. The edge is a valley away from the k-points at which time reversal makes them meet, so it has no linear coefficient.", "Spins at the conduction edge: the band's two branches lie within 1 meV of each other. Near Γ they have no splitting that is linear in k, or one with a coefficient under 0.05 eV Å.", "The remaining notes are on the crystal's structure and ground state.", "The crystal lies 43 meV per atom above another structure of this formula, in space group P2_1/c."]}, "run_times": {"this_property": ["r²SCAN+SOC single point with band energies (7 atoms, 5×5×5 k-mesh, with a search for the band edges over many further k-points): 4 s on 16 vCPUs (AMD EPYC)."]}}